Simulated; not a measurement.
{"formula": "MgCrV3S8", "space_group": "R3m", "property": "electric field gradients and quadrupole couplings", "method": {"name": "r²SCAN", "program": "dft", "known_error": "In our tests on 74 crystals, none a known magnet or with a U, 83 quadrupole couplings lay typically 10% from the measured ones, but small ones can be far off, and in four salts with nearly degenerate d orbitals Fe's Mössbauer splittings were mostly 1.6 to 3 times too large."}, "notes": ["The gradients are for atoms at rest. Vzz is the tensor's principal value of largest size. A coupling is the size of eQVzz/h, for the isotope's tabulated quadrupole moment Q (Stone, IAEA, INDC(NDS)-0833, 2021). A site's number counts its element's sites in the structure's order.", "The gradients are those of the magnetic state, whose order, uneven filling of the orbitals or slight distortion can give a site a gradient or an asymmetry that the structure's symmetry forbids. Where it makes a site's atoms differ, the largest is given. An NQR line leaves out the hyperfine field of that order, which would split it.", "The remaining notes are on the crystal's structure and ground state.", "Without a U, r²SCAN can turn an insulating sulfide or selenide with moments into a metal, as r²SCAN did GaV₄S₈ in our tests, though most such metals had no gap in HSE06 either.", "r²SCAN can give a metal moments that are too large, or that the real one lacks, and can choose the wrong order."], "caution": "Some of these results are doubtful; see the notes after them.", "values": {"sites": {"Mg": {"Vzz_1e21_V_per_m2": -0.65, "asymmetry": 0.0, "isotope": "25Mg", "quadrupole_coupling_size_MHz": 3.15, "highest_NQR_line_MHz": 0.944}, "Cr": {"Vzz_1e21_V_per_m2": 0.11, "asymmetry": 0.0, "isotope": "53Cr", "quadrupole_coupling_size_MHz": 0.388, "highest_NQR_line_MHz": 0.194}, "V": {"Vzz_1e21_V_per_m2": -1.42, "asymmetry": 0.79, "Vzz_axis": "along c", "isotope": "51V", "quadrupole_coupling_size_MHz": 1.79, "highest_NQR_line_MHz": 0.358}, "S1": {"Vzz_1e21_V_per_m2": -3.22, "asymmetry": 0.0, "isotope": "33S", "quadrupole_coupling_size_MHz": 5.41, "highest_NQR_line_MHz": 2.7}, "S2": {"Vzz_1e21_V_per_m2": -3.94, "asymmetry": 0.0, "isotope": "33S", "quadrupole_coupling_size_MHz": 6.6, "highest_NQR_line_MHz": 3.3}, "S3": {"Vzz_1e21_V_per_m2": -4.21, "asymmetry": 0.52, "isotope": "33S", "quadrupole_coupling_size_MHz": 7.07, "highest_NQR_line_MHz": 3.69}, "S4": {"Vzz_1e21_V_per_m2": -2.43, "asymmetry": 0.54, "isotope": "33S", "quadrupole_coupling_size_MHz": 4.07, "highest_NQR_line_MHz": 2.13}}}, "structure": {"cell": {"a": 6.945, "c": 17.455}, "sites": [["Mg", "3a", 0, 0, 0], ["Cr", "3a", 0, 0, 0.3707], ["V", "9b", 0.1861, 0.8139, 0.1995], ["S", "3a", 0, 0, 0.1355], ["S", "3a", 0, 0, 0.6194], ["S", "9b", 0.1621, 0.8379, 0.454], ["S", "9b", 0.1826, 0.8174, 0.9466]], "relaxed_in": "r²SCAN", "starting_structure": "a calculated one from the Materials Project"}, "ground_state": {"method": "r²SCAN", "program": "dft", "energy_above_hull_meV_per_atom": 39, "magnetic_order": "ferromagnetic", "kind_of_order_is_decided_in_this_method": false}, "notes_on_the_results": {"notes": ["By Löwdin's projections, V's d orbitals hold 3.64 electrons, and dxy + dx²−y² − (dxz + dyz)/2 − dz² is −0.06, with z along the axis of Vzz. These counts move charge from anions to cations, so they compare only between sites with like neighbours, and to about 0.03 electron. A positive imbalance makes Vzz more positive, but uneven p orbitals, which aren't counted, often outweigh it.", "At Mg, Cr, S1, S2, S3 and S4, a coarser mesh of k-points may change the gradient by up to a quarter, or by 0.04 × 10²¹ V/m² where it is small.", "The remaining notes are on the crystal's structure and ground state.", "The magnetic order is undecided, since the lowest states are too close to rank with confidence."]}, "run_times": {"this_property": ["r²SCAN single point with electric field gradients, 2 runs (13 atoms, spin-polarised): 31 s (7×7×7 k-mesh) and 52 s (9×9×9 k-mesh) on 16 vCPUs (AMD EPYC).", "r²SCAN single point (13 atoms, 8×8×8 k-mesh, spin-polarised): 62 s on 16 vCPUs (AMD EPYC).", "Together these used 39 vCPU-minutes."]}}